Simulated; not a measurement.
{"formula": "Ag4CuF5", "space_group": "I4/m", "property": "orbital make-up of the electronic states", "method": {"name": "r²SCAN, with Löwdin's projections of the states", "program": "our DFT code", "known_error": "In our tests on 61 crystals, our DFT code and VASP agreed within 0.05 eV on a centre and 1 point on a share nine times in ten, but another choice of orbitals often changes a share by 10 to 60% of itself, and typically moves a centre by 0.1 eV, or by 0.3 for an early metal's d and 0.7 for a metal's p."}, "notes": ["Our DFT code projects the states on free atoms' orbitals, made orthogonal by Löwdin's method, and our own script averages over energy, so counts and shares are approximate.", "A shell's centre is the mean energy of the middle 80% of its filled states, over all its element's atoms, and its marks are the means around their 10% and 90% points. Its count includes its share of the bonds, so a formally empty shell has one too.", "What a shell has below the lowest energy that is counted, as in the 2s bands of N, O and F, is left out, so its count can be short.", "Energies are from the Fermi level, and states are counted down to −12 eV. A shell may have gaps between its marks, so its centre is a mean and needn't be a level. Weight in a distant band can pull a mark far out, and the centre too.", "Densities of states are of both spins, and are converged to about 5%, except beside narrow peaks and in dips. Those at the Fermi level are averaged over about 0.1 eV, so beside a steep edge they take in its tail.", "The rest of the states lies in shells that aren't named, such as most elements' outer s, or in no orbital, as between the atoms. Most metals' empty p shells aren't projected on, so their neighbours' counts and shares take in part of that weight.", "The remaining notes are on the crystal's structure and ground state.", "Without a U, r²SCAN can turn an insulating oxide or halide with moments into a metal.", "r²SCAN can give a metal moments that are too large, or that the real one lacks, and can choose the wrong order."], "structure": {"cell": {"a": 8.689, "c": 3.716}, "sites": [["Ag", "8h", 0.1419, 0.4046, 0], ["Cu", "2a", 0, 0, 0], ["F", "2b", 0, 0, 0.5], ["F", "8h", 0.1342, 0.8039, 0]], "relaxed_in": "r²SCAN", "starting_structure": "a calculated one from the Open Quantum Materials Database"}, "values": {"filled_shells": {"Ag 4d": {"electrons_per_atom": 9.8, "centre_eV": -2.77, "lower_mark_eV": -4.6, "upper_mark_eV": -1.5}, "Cu 3d": {"electrons_per_atom": 9.1, "centre_eV": -2.5, "lower_mark_eV": -5.6, "upper_mark_eV": -0.7}, "F 2p": {"electrons_per_atom": 5.7, "centre_eV": -4.45, "lower_mark_eV": -6.0, "upper_mark_eV": -1.8}}, "states_at_the_fermi_level_per_eV_per_atom": 0.17, "mean_states_per_eV_per_atom_in_ranges_from_the_fermi_level": {"−1.5 to 0 eV": 0.57, "−0.3 to 0 eV": 0.35, "0 to 0.3 eV": 0.075, "0 to 1.5 eV": 0.12}, "shares_at_the_fermi_level_percent": {"Cu 3d": 48, "F 2p": 24, "Ag 4d": 11, "the rest": 17}, "states_at_the_fermi_level_per_eV_per_atom_of_its_element": {"Ag 4d": 0.048, "Cu 3d": 0.79, "F 2p": 0.08}}, "ground_state": {"method": "r²SCAN", "program": "our DFT code", "energy_above_hull_meV_per_atom": 13, "magnetic_order": "antiferromagnetic"}, "notes_on_the_results": {"notes": ["Within 1.5 eV of the Fermi level the density of states, per eV and atom and averaged over about 0.1 eV, is highest (1.74) at −1.40 eV. Within 1.5 eV of the Fermi level it is lowest (0.050) at the upper end of that range."]}, "run_times": {"this_property": ["Our DFT code, r²SCAN single point with density of states (20 atoms, 180 k-points, 1,210-point k-mesh for the density of states, spin-polarised): 2.5 min on 16 vCPUs (AMD EPYC)."]}}